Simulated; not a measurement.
{"series": "Ce on Ti in anatase TiO₂", "what_changes": "the dopant's concentration, and with it the shape of its ordered array", "about": "These values are gathered from the members' own records, and the series may have further members that aren't given here. A pair of members is compared in the methods that have both. The methods disagree on it if two put it in opposite orders, each by more than any stated margin, and it's otherwise too close to tell if one is within that margin. Signs are counted likewise. A percentage is null where the mean size is within the margin. Agreement between methods doesn't show that they're right.", "quantities": [{"quantity": "free electrons for each dopant, with holes negative", "methods_and_checks": ["Plane-wave PAW calculations in VASP 6.6.1 (our patched build) of ordered supercells with the undoped lattice, on r²SCAN's structures (with rVV10 in a layered host), with no spin–orbit coupling. Our own script unfolds their bands onto the host's."], "members": [{"member": "1.56% of the Ti sites (4.6×10²⁰ cm⁻³)", "r²SCAN": 0.0, "TASK": 0.0, "LAK": 0.0}, {"member": "3.12% of the Ti sites (9.1×10²⁰ cm⁻³)", "r²SCAN": 0.0, "TASK": 0.0, "LAK": 0.0}, {"member": "6.25% of the Ti sites (1.8×10²¹ cm⁻³)", "note": "In HSE06, r²SCAN, TASK and LAK other states lie between the host's edges, so the cell's own gap is narrower.", "HSE06": 0.0, "r²SCAN": 0.0, "TASK": 0.0, "LAK": 0.0}], "agreement": {"margin": 0.15, "all methods": {"on_each_member's_sign": {"agree": 0, "disagree": 0, "too_close_to_tell": 3}, "on_each_pair's_order": {"agree": 0, "disagree": 0, "too_close_to_tell": 3}}, "TASK against r²SCAN": {"on_each_member's_sign": {"agree": 0, "disagree": 0, "too_close_to_tell": 3}, "on_each_pair's_order": {"agree": 0, "disagree": 0, "too_close_to_tell": 3}, "mean_difference": 0.0, "mean_absolute_difference_as_percent_of_the_mean_size": null, "mean_absolute_difference_in_changes_between_members_as_percent_of_their_mean_size": null}, "LAK against r²SCAN": {"on_each_member's_sign": {"agree": 0, "disagree": 0, "too_close_to_tell": 3}, "on_each_pair's_order": {"agree": 0, "disagree": 0, "too_close_to_tell": 3}, "mean_difference": 0.0, "mean_absolute_difference_as_percent_of_the_mean_size": null, "mean_absolute_difference_in_changes_between_members_as_percent_of_their_mean_size": null}}}, {"quantity": "the gap between the cell's own filled and empty bands, at the undoped lattice, in eV", "methods_and_checks": ["Plane-wave PAW calculations in VASP 6.6.1 (our patched build) of ordered supercells with the undoped lattice, on r²SCAN's structures (with rVV10 in a layered host), with no spin–orbit coupling. Our own script unfolds their bands onto the host's. It's over the k-points that were run, and counts the dopant's own bands. It's negative where they overlap, and isn't given where the carriers are clearly free or a band is partly filled."], "members": [{"member": "1.56% of the Ti sites (4.6×10²⁰ cm⁻³)", "r²SCAN": 2.561, "TASK": 3.003, "LAK": 2.753}, {"member": "3.12% of the Ti sites (9.1×10²⁰ cm⁻³)", "r²SCAN": 2.569, "TASK": 3.009, "LAK": 2.765}, {"member": "6.25% of the Ti sites (1.8×10²¹ cm⁻³)", "note": "In HSE06, r²SCAN, TASK and LAK other states lie between the host's edges, so the cell's own gap is narrower.", "HSE06": 3.577, "r²SCAN": 2.515, "TASK": 2.954, "LAK": 2.714}], "agreement": {"margin": 0.01, "all methods": {"on_each_member's_sign": {"agree": 3, "disagree": 0}, "on_each_pair's_order": {"agree": 2, "disagree": 0, "too_close_to_tell": 1}}, "TASK against r²SCAN": {"on_each_member's_sign": {"agree": 3, "disagree": 0}, "on_each_pair's_order": {"agree": 2, "disagree": 0, "too_close_to_tell": 1}, "mean_difference": 0.44, "mean_absolute_difference_as_percent_of_the_mean_size": 17.3, "mean_absolute_difference_in_changes_between_members_as_percent_of_their_mean_size": 5.6}, "LAK against r²SCAN": {"on_each_member's_sign": {"agree": 3, "disagree": 0}, "on_each_pair's_order": {"agree": 2, "disagree": 0, "too_close_to_tell": 1}, "mean_difference": 0.196, "mean_absolute_difference_as_percent_of_the_mean_size": 7.7, "mean_absolute_difference_in_changes_between_members_as_percent_of_their_mean_size": 13.0}}}, {"quantity": "the change in the gap between the host's band edges, at the undoped lattice, in eV", "methods_and_checks": ["Plane-wave PAW calculations in VASP 6.6.1 (our patched build) of ordered supercells with the undoped lattice, on r²SCAN's structures (with rVV10 in a layered host), with no spin–orbit coupling. Our own script unfolds their bands onto the host's. None of these functionals has the carriers' dynamical screening, which narrows a real doped crystal's gap, and only the hybrid has part of their exchange. The gap's narrowing by carriers missed our check: for Si in β-Ga₂O₃ and Zn in GaAs, HSE06 gave only about 12% of that inferred from measurements, and the meta-GGAs about 5%. For 11 isovalent dopants in tetrahedral hosts and In₂O₃, HSE06's change of gap, with the lattice free, always had the measured sign, and a median error of 0.02 eV, or 18% (15 to 34% in the meta-GGAs). It missed our check on the differences between one host's dopants. The array's shape matters. For 147 dopants in two shapes of cell, scaled to one concentration, r²SCAN's change of gap differed by a median of 0.012 eV (28% of it), and for one in ten by over 0.04 eV, or more than its own size. The edges are the host's own, at 0.86 of the way from Γ to X and at Γ, and each is the mean of any states that the dopant splits, at one k-point of the cell. Its own states, a split-off one or another valley may lie further into the gap."], "members": [{"member": "1.56% of the Ti sites (4.6×10²⁰ cm⁻³)", "r²SCAN": 0.023, "TASK": 0.024, "LAK": 0.024}, {"member": "3.12% of the Ti sites (9.1×10²⁰ cm⁻³)", "r²SCAN": 0.048, "TASK": 0.051, "LAK": 0.047}, {"member": "6.25% of the Ti sites (1.8×10²¹ cm⁻³)", "note": "In HSE06, r²SCAN, TASK and LAK other states lie between the host's edges, so the cell's own gap is narrower.", "HSE06": 0.064, "r²SCAN": 0.058, "TASK": 0.062, "LAK": 0.063}], "agreement": {"margin": 0.01, "all methods": {"on_each_member's_sign": {"agree": 3, "disagree": 0}, "on_each_pair's_order": {"agree": 2, "disagree": 0, "too_close_to_tell": 1}}, "TASK against r²SCAN": {"on_each_member's_sign": {"agree": 3, "disagree": 0}, "on_each_pair's_order": {"agree": 2, "disagree": 0, "too_close_to_tell": 1}, "mean_difference": 0.00267, "mean_absolute_difference_as_percent_of_the_mean_size": 6.2, "mean_absolute_difference_in_changes_between_members_as_percent_of_their_mean_size": 8.6}, "LAK against r²SCAN": {"on_each_member's_sign": {"agree": 3, "disagree": 0}, "on_each_pair's_order": {"agree": 2, "disagree": 0, "too_close_to_tell": 1}, "mean_difference": 0.00167, "mean_absolute_difference_as_percent_of_the_mean_size": 5.4, "mean_absolute_difference_in_changes_between_members_as_percent_of_their_mean_size": 17.1}}}, {"quantity": "the change in the gap once the lattice is free, in eV", "methods_and_checks": ["Plane-wave PAW calculations in VASP 6.6.1 (our patched build) of ordered supercells with the undoped lattice, on r²SCAN's structures (with rVV10 in a layered host), with no spin–orbit coupling. Our own script unfolds their bands onto the host's. None of these functionals has the carriers' dynamical screening, which narrows a real doped crystal's gap, and only the hybrid has part of their exchange. The gap's narrowing by carriers missed our check: for Si in β-Ga₂O₃ and Zn in GaAs, HSE06 gave only about 12% of that inferred from measurements, and the meta-GGAs about 5%. For 11 isovalent dopants in tetrahedral hosts and In₂O₃, HSE06's change of gap, with the lattice free, always had the measured sign, and a median error of 0.02 eV, or 18% (15 to 34% in the meta-GGAs). It missed our check on the differences between one host's dopants. The array's shape matters. For 147 dopants in two shapes of cell, scaled to one concentration, r²SCAN's change of gap differed by a median of 0.012 eV (28% of it), and for one in ten by over 0.04 eV, or more than its own size. The edges are the host's own, at 0.86 of the way from Γ to X and at Γ, and each is the mean of any states that the dopant splits, at one k-point of the cell. Its own states, a split-off one or another valley may lie further into the gap. To that is added the undoped host's change of gap, in r²SCAN, under the strain that would free the doped cell."], "members": [{"member": "1.56% of the Ti sites (4.6×10²⁰ cm⁻³)", "r²SCAN": 0.025, "TASK": 0.026, "LAK": 0.026}, {"member": "3.12% of the Ti sites (9.1×10²⁰ cm⁻³)", "r²SCAN": 0.051, "TASK": 0.055, "LAK": 0.05}, {"member": "6.25% of the Ti sites (1.8×10²¹ cm⁻³)", "note": "In HSE06, r²SCAN, TASK and LAK other states lie between the host's edges, so the cell's own gap is narrower.", "HSE06": 0.072, "r²SCAN": 0.067, "TASK": 0.07, "LAK": 0.072}], "agreement": {"margin": 0.01, "all methods": {"on_each_member's_sign": {"agree": 3, "disagree": 0}, "on_each_pair's_order": {"agree": 3, "disagree": 0}}, "TASK against r²SCAN": {"on_each_member's_sign": {"agree": 3, "disagree": 0}, "on_each_pair's_order": {"agree": 3, "disagree": 0}, "mean_difference": 0.00267, "mean_absolute_difference_as_percent_of_the_mean_size": 5.6, "mean_absolute_difference_in_changes_between_members_as_percent_of_their_mean_size": 7.1}, "LAK against r²SCAN": {"on_each_member's_sign": {"agree": 3, "disagree": 0}, "on_each_pair's_order": {"agree": 3, "disagree": 0}, "mean_difference": 0.00167, "mean_absolute_difference_as_percent_of_the_mean_size": 4.9, "mean_absolute_difference_in_changes_between_members_as_percent_of_their_mean_size": 14.3}}}, {"quantity": "the lattice's mean linear strain over the dopants' density, in Å³", "methods_and_checks": ["r²SCAN in VASP 6.6.1 (our patched build): the stress of an ordered supercell, relaxed at the undoped lattice, over the host's stiffness. Against measured lattices, for 17 dopants in Si, Ge, diamond, GaAs, GaSb and two oxides, the median error in the strain over the dopants' density was 0.25 Å³, or 9%, with every sign right, which passed our check. In those oxides, Nb's in SrTiO₃ was 1% too large, and Sn's in In₂O₃ 37% too small. It has no layered host."], "members": [{"member": "1.56% of the Ti sites (4.6×10²⁰ cm⁻³)", "r²SCAN": 5.93}, {"member": "3.12% of the Ti sites (9.1×10²⁰ cm⁻³)", "r²SCAN": 5.98}, {"member": "6.25% of the Ti sites (1.8×10²¹ cm⁻³)", "note": "In HSE06, r²SCAN, TASK and LAK other states lie between the host's edges, so the cell's own gap is narrower.", "r²SCAN": 6.09}]}]}